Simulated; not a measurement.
{"formula": "Sr7Hf(BO3)6", "space_group": "R-3", "property": "Bader charges", "method": {"name": "r²SCAN, with Bader's analysis of the density", "program": "our DFT code", "known_error": "In our tests on over 100 crystals, our DFT code's and VASP's mean charges of an element differed by 0.01 e in the median, and by about 0.3 e at most, in perchlorates, where our DFT code's match a calculation with all the electrons."}, "notes": ["Sites are numbered by element in the order of the structure's list, and are given only where an element's atoms differ by 0.05 e or more.", "A Bader charge is not an oxidation state: in a salt it's usually smaller, and in an alloy it also counts how the atoms share the space.", "Our own script averages the atoms' charges, and gives any maximum of the density on a bond between two like atoms of a non-metal or metalloid to those atoms.", "The values leave out spin–orbit coupling.", "The remaining notes are on the crystal's structure and ground state.", "The gap in r²SCAN is typically 20 to 30% too narrow, by our tests."], "structure": {"cell": {"a": 12.497, "c": 9.411}, "sites": [["Sr", "3a", 0, 0, 0], ["Sr", "18f", 0.0406, 0.4629, 0.3161], ["Hf", "3b", 0, 0, 0.5], ["B", "18f", 0.0554, 0.1989, 0.2429], ["O", "18f", 0.0066, 0.7428, 0.7992], ["O", "18f", 0.04, 0.1561, 0.3844], ["O", "18f", 0.0475, 0.8668, 0.158]], "relaxed_in": "r²SCAN", "starting_structure": "a calculated one from the Materials Cloud three-dimensional crystals database, as copied in the data set Massive Atomic Diversity"}, "values": {"mean_charges_e": {"Sr": 1.66, "Hf": 2.74, "B": 2.4, "O": -1.6}, "charges_of_unlike_sites_e": {"O1": -1.62, "O2": -1.56, "O3": -1.61}, "mean_basin_volumes_Å3": {"Sr": 16.9, "Hf": 9.8, "B": 1.6, "O": 15.9}}, "ground_state": {"method": "r²SCAN", "program": "our DFT code", "energy_above_hull_meV_per_atom": 0, "magnetic_order": "none"}, "run_times": {"this_property": ["Our DFT code, r²SCAN single point with Bader charges (32 atoms, 100 k-points): 18 s on 16 vCPUs (AMD EPYC)."]}}